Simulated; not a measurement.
{"formula": "C10H16N4O5", "space_group": "C2/c", "property": "electric field gradients and quadrupole couplings", "method": {"name": "r²SCAN+rVV10", "program": "dft", "known_error": "In our tests on 74 crystals, 83 quadrupole couplings of various elements lay typically 10% from the measured ones, and within 25% four times in five, though small ones can be far off."}, "notes": ["The gradients are for atoms at rest. Vzz is the tensor's principal value of largest size. A coupling is the size of eQVzz/h, for the isotope's tabulated quadrupole moment Q (Stone, IAEA, INDC(NDS)-0833, 2021). A site's number counts its element's sites in the structure's order.", "Our tests had no ²H, and no ¹⁴N in a molecule. Where water or a CH₃, NH₃ or NH₄ group turns, a measured coupling is an average, and can be far smaller.", "The remaining notes are on the crystal's structure and ground state.", "In a crystal of molecules, the gap in r²SCAN+rVV10 was typically 35 to 45% narrower than by G₀W₀ in our tests."], "caution": "Some of these results are doubtful; see the notes after them.", "structure": {"cell": {"a": 8.981, "b": 13.484, "c": 10.41, "beta": 100.66}, "sites": [["C", "8f", 0.0973, 0.0823, 0.1186], ["C", "8f", 0.1329, 0.1773, 0.9098], ["C", "8f", 0.1621, 0.1034, 1.0006], ["C", "8f", 0.1889, 0.4172, 0.145], ["C", "8f", 0.2099, 0.2986, 0.5168], ["H", "8f", -0.0071, 0.1243, 0.1155], ["H", "8f", 0.0537, 0.238, 0.9017], ["H", "8f", 0.0601, 0.3815, 0.7036], ["H", "8f", 0.0717, 0.0034, 0.1254], ["H", "8f", 0.1077, 0.4486, 0.1978], ["H", "8f", 0.1762, 0.1033, 0.2073], ["H", "8f", 0.1863, 0.4792, 0.4915], ["H", "8f", 0.2282, 0.2059, 0.7386], ["O", "4e", 0, 0.5756, 0.25], ["O", "8f", 0.1831, 0.3046, 0.6314], ["O", "8f", 0.1794, 0.3625, 0.4291], ["N", "8f", 0.2269, 0.1628, 0.8212], ["N", "8f", 0.2258, 0.4541, 0.0363]], "relaxed_in": "r²SCAN+rVV10", "starting_structure": "a measured one from the Crystallography Open Database"}, "values": {"sites": {"C1": {"Vzz_1e21_V_per_m2": 1.2, "asymmetry": 0.28}, "C2": {"Vzz_1e21_V_per_m2": -2.19, "asymmetry": 0.61}, "C3": {"Vzz_1e21_V_per_m2": -2.36, "asymmetry": 0.33}, "C4": {"Vzz_1e21_V_per_m2": -2.44, "asymmetry": 0.2}, "C5": {"Vzz_1e21_V_per_m2": 3.72, "asymmetry": 0.26}, "H1": {"Vzz_1e21_V_per_m2": 2.83, "asymmetry": 0.04, "isotope": "2H", "quadrupole_coupling_size_MHz": 0.195, "highest_NQR_line_MHz": 0.149}, "H2": {"Vzz_1e21_V_per_m2": 2.89, "asymmetry": 0.11, "isotope": "2H", "quadrupole_coupling_size_MHz": 0.199, "highest_NQR_line_MHz": 0.155}, "H3": {"Vzz_1e21_V_per_m2": 3.53, "asymmetry": 0.14, "isotope": "2H", "quadrupole_coupling_size_MHz": 0.244, "highest_NQR_line_MHz": 0.191}, "H4": {"Vzz_1e21_V_per_m2": 2.75, "asymmetry": 0.04, "isotope": "2H", "quadrupole_coupling_size_MHz": 0.19, "highest_NQR_line_MHz": 0.145}, "H5": {"Vzz_1e21_V_per_m2": 2.73, "asymmetry": 0.09, "isotope": "2H", "quadrupole_coupling_size_MHz": 0.188, "highest_NQR_line_MHz": 0.146}, "H6": {"Vzz_1e21_V_per_m2": 2.68, "asymmetry": 0.04, "isotope": "2H", "quadrupole_coupling_size_MHz": 0.185, "highest_NQR_line_MHz": 0.141}, "H7": {"Vzz_1e21_V_per_m2": 2.29, "asymmetry": 0.18, "isotope": "2H", "quadrupole_coupling_size_MHz": 0.159, "highest_NQR_line_MHz": 0.126}, "H8": {"Vzz_1e21_V_per_m2": 2.41, "asymmetry": 0.12, "isotope": "2H", "quadrupole_coupling_size_MHz": 0.167, "highest_NQR_line_MHz": 0.13}, "O1": {"Vzz_1e21_V_per_m2": -13.6, "asymmetry": 0.84, "isotope": "17O", "quadrupole_coupling_size_MHz": 8.42, "highest_NQR_line_MHz": 2.28}, "O2": {"Vzz_1e21_V_per_m2": -12.4, "asymmetry": 0.56, "isotope": "17O", "quadrupole_coupling_size_MHz": 7.65, "highest_NQR_line_MHz": 2.18}, "O3": {"Vzz_1e21_V_per_m2": -13.3, "asymmetry": 0.33, "isotope": "17O", "quadrupole_coupling_size_MHz": 8.22, "highest_NQR_line_MHz": 2.42}, "N1": {"Vzz_1e21_V_per_m2": 3.09, "asymmetry": 0.67, "Vzz_axis": "at 89° to the line to its nearest atom, an H", "isotope": "14N", "quadrupole_coupling_size_MHz": 1.53, "highest_NQR_line_MHz": 1.4}, "N2": {"Vzz_1e21_V_per_m2": 3.14, "asymmetry": 0.9, "Vzz_axis": "at 89° to the line to its nearest atom, an H", "isotope": "14N", "quadrupole_coupling_size_MHz": 1.55, "highest_NQR_line_MHz": 1.51}}}, "ground_state": {"method": "r²SCAN+rVV10", "program": "dft", "energy_above_hull_meV_per_atom": 143, "magnetic_order": "none"}, "notes_on_the_results": {"notes": ["By Löwdin's projections, N1's p orbital along the axis of Vzz holds 1.18 electrons, and the two across it 1.39 each on average; N2's p orbital along the axis of Vzz holds 1.18 electrons, and the two across it 1.39 each on average. These counts move charge from anions to cations, so they compare only between sites with like neighbours, and to about 0.03 electron. In our tests such counts followed large changes of a gradient, but not always those of about 10%.", "Where the asymmetry is near 1, Vzz's sign and axis say little."]}, "run_times": {"this_property": ["r²SCAN+rVV10 single point with electric field gradients (70 atoms, 63 k-points): 27 s on 16 vCPUs (AMD EPYC).", "r²SCAN+rVV10 single point (70 atoms, 63 k-points): 29 s on 16 vCPUs (AMD EPYC).", "Together these used 15 vCPU-minutes."]}}